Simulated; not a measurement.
{"formula": "LuWO4", "space_group": "P2/c", "property": "dielectric response", "method": {"name": "r²SCAN+U (U = 3 eV on W) finite displacements for the vibrations and the Born charges, by forces and Berry phases, and HSE06 perturbation theory for the electronic permittivity, at 0 K, in its magnetic order", "program": "dft", "known_error": "In our tests of this method on magnetic insulators in which HSE06 gave a value, most of them with a U, the electronic permittivity was typically 5% from the measured one (12 crystals, whose mean errors reached 10%), and the static one typically 7% (15, many measured at room temperature, whose mean errors reached 21%), but no tested crystal had a moment on a 4d or 5d metal."}, "notes": ["Perturbation theory here doesn't take r²SCAN with spin, so the electronic permittivity is HSE06's, on the same structure.", "The indices and the reflectance, at normal incidence, hold well below the gap and above the vibrations, and the polarisability is by Clausius and Mossotti's relation. A single permittivity is a mean over directions, and the single index and the reflectance follow from the mean electronic permittivity. The principal indices are listed lowest first, and the birefringence is their spread.", "Tensors have x along a and y in the plane of a and b, and a Born tensor is that of the atom at its site's listed position, with a row for each direction of the field. An element's sites are numbered in the structure's order.", "The listed frequencies are harmonic, at Γ and transverse, with each degenerate set given once. Stability away from Γ wasn't calculated.", "The values leave out spin–orbit coupling.", "The remaining notes are on the crystal's structure and ground state.", "The gap in r²SCAN+U may be too narrow, but a U on Mo or W can also open a gap in a crystal that is really a metal.", "The magnetic orders were compared without spin–orbit coupling, which is strong on W, and can change which is lowest.", "r²SCAN+U can choose the wrong magnetic order, or give one to a crystal that really has none.", "A U can give moments to a compound with one d electron that really has none, as it does the metal SrVO₃, and VO₂, whose ions really pair."], "caution": "The crystal's structure or ground state is in some doubt; see the notes after the results.", "structure": {"cell": {"a": 5.07, "b": 5.38, "c": 5.214, "beta": 96.29}, "sites": [["Lu", "2e", 0, 0.2348, 0.25], ["W", "2f", 0.5, 0.6978, 0.25], ["O", "4g", 0.2422, 0.0838, 0.6012], ["O", "4g", 0.2625, 0.4353, 0.9851]], "relaxed_in": "r²SCAN+U (U = 3 eV on W)", "starting_structure": "a calculated one from the Materials Project"}, "values": {"static_permittivity": 17.9, "electronic_permittivity": 4.6, "ionic_permittivity": 13.3, "refractive_index": 2.15, "principal_refractive_indices": [2.111, 2.124, 2.2], "birefringence": 0.089, "reflectance_below_the_gap": 0.133, "electronic_polarisability_Å3_per_formula_unit": 9.21, "static_permittivity_tensor": [[17.7, 0, 5.4], [0, 15.1, 0], [5.4, 0, 20.9]], "electronic_permittivity_tensor": [[4.65, 0, 0.19], [0, 4.51, 0], [0.19, 0, 4.65]], "born_charges_e": [{"site": "Lu", "mean": 4.21, "tensor": [[4.67, 0, 0.14], [0, 3.87, 0], [0.24, 0, 4.08]]}, {"site": "W", "mean": 5.44, "tensor": [[5.24, 0, 0.39], [0, 5.41, 0], [0.49, 0, 5.65]]}, {"site": "O1", "mean": -2.42, "tensor": [[-2.52, -1.05, -0.82], [-1.19, -2.52, -0.44], [-1.09, -0.49, -2.21]]}, {"site": "O2", "mean": -2.41, "tensor": [[-2.44, 0.13, 0.55], [0.27, -2.13, -0.51], [0.72, -0.53, -2.65]]}], "infrared_active_frequencies_cm-1": [135, 138, 146, 203, 262, 265, 268, 308, 401, 413, 505, 547, 617, 666, 797], "permittivity_that_each_adds": [0.37, 0.5, 3.38, 1.78, 0.01, 0.13, 1.98, 2.22, 0.51, 0.62, 0.0, 0.69, 0.37, 0.66, 0.04], "other_optical_frequencies_cm-1": [105, 111, 118, 155, 179, 185, 239, 270, 295, 361, 409, 443, 489, 489, 649, 652, 708, 822], "highest_polar_longitudinal_frequency_cm-1": 828}, "ground_state": {"method": "r²SCAN+U", "program": "dft", "energy_above_hull_meV_per_atom": 9, "magnetic_order": "antiferromagnetic"}, "notes_on_the_results": {"notes": ["Of the 13.3 that the ions add to the mean permittivity, 3.38 comes from the vibration at 146 cm⁻¹ (kinetic energy 51% O, 36% Lu and 14% W), 2.22 from that at 308 cm⁻¹ (89% O) and 1.98 from that at 268 cm⁻¹ (90% O). The lowest vibration that adds 0.1 or more is at 135 cm⁻¹ (49% W and 45% Lu), and adds 0.37. The polar vibrations' mean frequency, weighted by what each adds and taken over inverse squares, is 206 cm⁻¹.", "The lowest optical vibration's kinetic energy is 84% Lu and 12% W, and the highest one's 98% O.", "The structure's symmetry forbids piezoelectricity.", "For comparison, the crystal was relaxed again and calculated wholly in PBEsol, with a U of 6.2 eV on W. Its volume there is 0.7% smaller. That gives a mean electronic permittivity of 5.04 and a static one of 18.7, with the lowest vibration at 102 cm⁻¹. That relaxation, and any run in PBEsol with phonons or Berry phases, count in this record's times, but not in its values.", "The remaining notes are on the crystal's structure and ground state.", "Learned potentials relaxed some other structures of this formula and put them higher, and DFT didn't calculate them, so one may still be lower.", "A U works against bonds between atoms of Mo or W, and favours moments in their place: in our tests with r²SCAN, it removed the pairs of MoO₂'s measured structure, and took the real La₂Mo₂O₇ from 9 to 67 meV per atom above the hull. Here such atoms have moments and lie near enough to bond, so those moments, the structure and any gap may be false, and the crystal may seem more stable than it is."]}, "run_times": {"this_property": ["r²SCAN+U finite-difference Γ-point phonons with their ground state (12 atoms, 108 k-points, spin-polarised): 13 min on 16 vCPUs (AMD EPYC).", "r²SCAN+U single point with Berry-phase polarisation, 19 runs (12 atoms, 6×6×6 k-mesh, spin-polarised): 62 s to 2.0 min each on 16 vCPUs, summing to 27 min.", "HSE06 single point (12 atoms, 36 k-points, spin-polarised): 1.8 min on 16 vCPUs (AMD EPYC).", "HSE06 DFPT permittivity and Born charges with their ground state (12 atoms, 36 k-points, spin-polarised): 24 min on 16 vCPUs (AMD EPYC).", "PBEsol+U single point, 5 runs (12 atoms, spin-polarised): from 9 s (36 k-points, light settings) to 52 s (72 k-points) on 4 vCPUs (AMD EPYC), summing to 2.6 min.", "PBEsol+U search for the lowest filling of the orbitals, 2 runs (12 atoms, 3×3×3 k-mesh, spin-polarised, light settings): 12 s to 2.1 min each on 4 vCPUs (AMD EPYC).", "PBEsol+U relaxation (12 atoms, 72 k-points, spin-polarised, 7 steps): 18 s on 16 vCPUs (AMD EPYC).", "PBEsol+U single point with band energies, 3 runs (12 atoms, 280 k-points, spin-polarised): from 19 s (bands at 30 k-points) to 28 s (bands at 148 k-points) on 16 vCPUs (AMD EPYC), summing to 66 s.", "PBEsol+U DFPT Γ-point phonons, permittivity and Born charges with their ground state (12 atoms, 108 k-points, 144-point k-mesh for the field's response in a reduced basis, spin-polarised): 12 min on 16 vCPUs (AMD EPYC).", "Together these used 21 vCPU-hours."]}}